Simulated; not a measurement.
{"fragment": "CO", "formula": "CO", "covered_by": "O*, 12 in the cell, or 11.8 a nm²", "face": "Ru(0001)", "about": "Part of a network of reactions for the thermal atomic layer deposition of Ru on itself. The slab was cut from the crystal at rev-vdW-DF2's lattice (a = 2.711, c = 4.276 Å), and is 6.4 Å thick, with its lowest 50% of atoms held. In rev-vdW-DF2's tests of this slab with Cl, CO and an adatom, a finer k-mesh than the energies' moved an energy of adsorption by up to 0.01 eV (0.5%), a wider cell (where the site was the same) by 0.01 eV (0.6%), and more held layers by 0.07 eV (3.3%), where the percentages are of those energies' mean size.", "method": "Plane-wave PAW DFT in our DFT code. rev-vdW-DF2 made the structures and vibrations, from starts that learned potentials proposed, and r²SCAN+rVV10, optB88-vdW and RPBE are single points on those structures. optB88-vdW is close kin to rev-vdW-DF2, so their agreement shows little. RPBE has no dispersion, so it binds large fragments too weakly, to the slab and to each other. A star marks what is adsorbed. Energies are electronic, with no zero-point energy unless they say so. PET-MAD ran with D3 dispersion. The slab is Ru64, with its lowest 32 atoms held, in a cell of 1.02 nm² by 22.5 Å, with a dipole correction. Its k-mesh is 2×2 shifted for structures and 3×3 shifted for energies, which are extrapolated from a Gaussian smearing of 0.2 eV. Each energy had a search for lower electronic states. rev-vdW-DF2's also tested for a magnet, and the other methods have spin only where it found one. In a bond or a structure the slab's atoms are marked (s) and the layer's (l), and z is from the slab's highest atom under the layer alone. Atoms count as bonded within 1.22 times the sum of their covalent radii plus 0.1 Å, and hollows of different stacking aren't told apart. Wavenumbers are with the slab held still, so by the reduced mass the stretch of a bond to one of its atoms is too low, by up to about half where that atom is much the lighter. The layer is held still too, so the stretch of a heavy atom's bond to one of its light atoms can be several times too low. The layer's copies are spectators, and whatever the equation names is added to them. Every structure has that same count, which stay whole on the slab but are arranged anew, and its energy is taken against the layer alone, as its own search arranged it, which needn't be the lowest way. What is added can squeeze the spectators into the rest of a small cell, which can cost more than on a wide face at this coverage. Only a metal atom that is added, bare or in a complex, may bond to spectators, and not if one of its ligands is their like. Any other bond to one counts as another species, and so as another step. Whether such a layer would form, or last at a process's temperature, isn't tested here.", "the_layer_alone_in_rev-vdW-DF2": {"copies_by_their_bonds": {"O to 3 Ru": 12}}, "known_errors": ["Against 9 binding energies of H, O and small molecules on Ru, Rh and Ir, derived from measurements, the mean absolute error was 0.33 eV (29% of the mean size) in rev-vdW-DF2, 0.49 (43%) in r²SCAN+rVV10, 0.33 (29%) in optB88-vdW and 0.29 (25%) in RPBE. In rev-vdW-DF2, all of them were too strong. RPBE's error is mostly that of NH₃ and two alkanes, which it binds too weakly or not at all. In rev-vdW-DF2, 7 differences between them of over 0.2 eV (0.61 on average) were 25% off, and 100% had the right sign. So rev-vdW-DF2 missed our pass mark (0.2 eV and 25%, with differences under 50% off and 85% right in sign). Trends between faces are barely tested. No measured case had a halogen, a precursor or a large ligand, or was on Mo or a compound.", "That check is of clean faces. Among spectators only two values were checked, water's binding among O on Ru and CO's barrier to burning among O on Rh (with 0.44 of a layer, against the measured 0.5), and the mean absolute error was 0.18 eV (20% of the mean size) in rev-vdW-DF2, 0.33 (37%) in r²SCAN+rVV10, 0.18 (21%) in optB88-vdW and 0.27 (30%) in RPBE. These are too few for a pass.", "A lower arrangement may exist. A fragment that is no step's reactant has seldom had such a start.", "Of 161 random states and tops on covered faces, a search twice as long from another seed found one lower by over 0.1 eV for 29 (18%), by 1.12 eV at most, and only a higher one for 25. It found one for 1 of the 2 that had none.", "In 14 random cases with no spin in the narrower cells, VASP's r²SCAN+rVV10 gave the saddles' heights over their two ends within 0.008 eV of this program's on average (1.0% of their mean size), and 0.04 eV at worst."], "search": "The learned potential PET-MAD relaxed 56 starts, and then 32 changes to the lowest. Another learned potential relaxed the lowest again. DFT relaxed 4 of the proposed structures.", "reaction": "CO(g) → CO*", "its_energy_eV": {"covered": {"rev-vdW-DF2": -1.65, "r²SCAN+rVV10": -1.82, "optB88-vdW": -1.62, "RPBE": -1.2, "range": "0.62 eV, 39% of their mean size (0.20 eV without RPBE)", "signs": "agree"}, "clean": {"rev-vdW-DF2": -2.03, "r²SCAN+rVV10": -2.22, "optB88-vdW": -1.99, "RPBE": -1.65}}, "rise_from_the_clean_face_eV": {"rev-vdW-DF2": 0.38, "r²SCAN+rVV10": 0.4, "optB88-vdW": 0.37, "RPBE": 0.44, "range": "0.07 eV, 18% of their mean size (0.03 eV without RPBE)", "signs": "agree"}, "in_rev-vdW-DF2": {"bonded": "C to 1 Ru", "bonded_on_the_clean_face": "C to 1 Ru", "bonds_to_the_slab_Å": {"C1–Ru(s)": [1.92]}, "own_bonds_Å": {"C1–O2": 1.15}, "bader_charge_e": -0.08, "bader_charges_e": {"C1": 0.97, "O2": -1.05}, "work_function_eV": {"the_layer_alone": 6.48, "with_it": 6.53}, "wavenumbers_cm-1": "62 69 390 404 417 2023", "to_the_nearest_spectators_Å": ["C1–O(l) 3.06", "C1–O(l) 3.09", "C1–O(l) 3.11"], "structure_Å": "C1 0.00 0.00 1.85; O2 0.00 0.01 3.00; Ru(s) 0.00 -0.01 -0.07; O(l) -2.59 -1.50 1.21; O(l) 0.08 3.02 1.19; O(l) 2.66 -1.45 1.18"}, "run_times": ["a search for a fragment's layers with the learned potential PET-MAD (82 atoms): 707 s on 16 vCPUs (AMD EPYC).", "anneals by molecular dynamics, and relaxations with a learned potential, and not DFT (76 atoms): 113 s on one shared H100.", "relaxations with a learned potential, and not DFT, 2 runs (76 to 78 atoms): 1 to 2 s each on one shared H100.", "rev-vdW-DF2 relaxation of a slab in our DFT code, 8 runs (76 to 78 atoms): 34 to 153 s each on 16 vCPUs (AMD EPYC, Intel Xeon).", "rev-vdW-DF2 single point on a slab in our DFT code, with a search for lower electronic states, 3 runs (76 to 78 atoms): 17 to 585 s each on 16 vCPUs (AMD EPYC, Intel Xeon).", "a search for a fragment's poses with the learned potential PET-MAD (66 atoms): 100 s on 16 vCPUs (AMD EPYC).", "a search for a fragment's poses among spectators with the learned potential PET-MAD (78 atoms): 237 s on 16 vCPUs (Intel Xeon).", "r²SCAN+rVV10 single point on a slab in our DFT code, with a search for lower electronic states, 2 runs (76 to 78 atoms): 132 to 212 s each on 16 vCPUs (AMD EPYC).", "optB88-vdW single point on a slab in our DFT code, with a search for lower electronic states, 2 runs (76 to 78 atoms): 44 to 168 s each on 16 vCPUs (AMD EPYC, Intel Xeon).", "RPBE single point on a slab in our DFT code, with a search for lower electronic states, 2 runs (76 to 78 atoms): 31 to 33 s each on 16 vCPUs (AMD EPYC).", "rev-vdW-DF2 force constants of an adsorbate by finite differences in our DFT code (78 atoms): 175 s on 16 vCPUs (AMD EPYC)."]}